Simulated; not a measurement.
{"formula": "AgF", "space_group": "Fm-3m", "property": "the band gap in LAK, TASK, mTASK or HLE17, semilocal stand-ins for a hybrid", "method": {"name": "a meta-GGA made for gaps, starting from the crystal as relaxed in r²SCAN", "program": "VASP 6.6.1", "settings": {"functional": "LAK"}, "run_in": "LAK", "in_general": "Each meta-GGA is self-consistent on the ground state's structure and magnetic order, without spin–orbit coupling. In our tests against measured gaps, mean errors for s–p semiconductors and wide-gap insulators were: TASK +0.1 and −0.5 eV, mTASK +0.4 and +0.5, LAK −0.2 and −2.4, HLE17 −0.3 and −1.7, and r²SCAN −0.6 and −2.5. All were low for oxides with empty d shells, and TASK averaged −0.7 in oxides and fluorides. VASP gives the levels, and our own scripts find the band edges. Any check in GPAW calls Libxc through a wrapper of our own for LAK and HLE17, and makes some of its PAW files afresh."}, "structure": {"cell": {"a": 4.921}, "sites": [["Ag", "4a", 0, 0, 0], ["F", "4b", 0.5, 0.5, 0.5]], "relaxed_in": "r²SCAN", "starting_structure": "a measured one from the Crystallography Open Database"}, "values": {"band_gap_in_LAK_in_eV": 0.24, "excess_of_the_least_direct_gap_over_the_band_gap_in_LAK_in_eV": 1.48}, "notes_on_the_results": {"notes": ["Band gap in LAK, by VASP, on the structure that r²SCAN gave: 0.24 eV, indirect, from L to Γ. The least direct gap is 1.72 eV, at Γ.", "Band gap in r²SCAN itself, by our DFT code in the ground state: none, or under 0.05 eV, as the valence and conduction bands touch or nearly do. The valence bands' top is at L, and the conduction bands' bottom at Γ."]}, "run_times": {"this_calculation": ["VASP, LAK ground state and band-edge search (2 atoms, 9×9×9 k-mesh): 35 s on 16 vCPUs (AMD EPYC)."]}}